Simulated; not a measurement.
{"formula": "NaCaFeAmO6", "space_group": "F-43m", "property": "magnetic ordering temperature, exchange couplings and magnons", "method": {"name": "r²SCAN+U (U = 2.5 eV on Fe) fit to collinear orders' energies, with a classical Monte Carlo", "program": "The DFT code and UppASD 6.0.2", "known_error": "On oxides and fluorides with a U it was mostly too low, and came within a quarter of the measured ordering temperature for 7 of 9 in our first test but only 1 of 11 in a second, where it gave 0.1 to 2 times the measured one, and it was far too high for a ferromagnetic iodide."}, "notes": ["The Curie–Weiss temperature is much rougher than an ordering temperature, and can have the wrong sign where couplings compete.", "With a U the couplings and magnons may still be too strong. Classical spins order too low, which can hide that in the temperature.", "The remaining notes are on the crystal's structure and ground state.", "Nearly all the compounds of Am from which the hull is built are copies of like elements' compounds, so a missing competing phase is likelier than usual.", "A partly filled 5f shell has several states in r²SCAN, and a calculation can end in one that is up to 0.1 eV per atom above the lowest, with another gap and another ranking of the magnetic orders. In our tests against measurement, r²SCAN bound trivalent americium too weakly, by about 0.8 eV for each Am atom, and tetravalent by 0.4. So it can make americium divalent where it really isn't.", "The ground state's moments on americium are the spins alone, without the orbital moments that spin–orbit coupling brings. In trivalent americium, the usual kind, the orbital moment cancels the spin, so americium may really have no moment.", "r²SCAN puts the filled 5f levels of americium too high and the empty ones too low, so the real gap may be much wider than r²SCAN's, as it was by 1.5 to 2 eV in our tests of three dioxides.", "The ground state's two gaps alone don't show whether spin–orbit coupling has inverted the bands.", "With spin–orbit coupling a gap in r²SCAN+U is usually too narrow, unless the bands are inverted, so it needn't be nearer the real one than the gap without.", "r²SCAN+U can choose the wrong magnetic order, or give one to a crystal that really has none."], "caution": "Some of these results are doubtful; see the notes after them.", "values": {"curie_temperature_K": null}, "structure": {"cell": {"a": 8}, "sites": [["Na", "4a", 0, 0, 0], ["Ca", "4b", 0.5, 0.5, 0.5], ["Fe", "4c", 0.25, 0.25, 0.25], ["Am", "4d", 0.75, 0.75, 0.75], ["O", "24g", 0.0061, 0.25, 0.25]], "relaxed_in": "r²SCAN+U (U = 2.5 eV on Fe)", "starting_structure": "a guess, made by putting other elements into another crystal's structure, with its cell estimated from like compounds, by learned potentials and a fit to DFT's volumes"}, "ground_state": {"method": "r²SCAN+U", "program": "dft", "energy_above_hull_meV_per_atom": 136, "magnetic_order": "ferromagnetic"}, "notes_on_the_results": {"notes": ["Because of the f moments of Am, none of the figures below is given as a value.", "The couplings are from the energies of collinear orders, with the relaxed crystal held. 12 runs were made, in cells of up to 20 atoms, of which 1 is left out, for moments that changed their sizes or directions. The k-meshes have 72 to 125 points. The order's distortion, which is averaged out of the structure, is left out of these runs too. It lowers the calculated order, so the model can understate that order's stability and its ordering temperature.", "They are fitted to E = −Σ J e·e over pairs of unit vectors, so a positive J favours parallel spins. There are 7 couplings, out to 8.0 Å, which take in those of longer bonds. Of the couplings, 5 are too small to tell from none, and taken as none. The fit misses the energies by 14 meV per spin, where those energies span 320 meV per spin. So large a misfit could hide weak couplings that matter, so the results are rough. The spins are Fe 4.8 and Am 3.2 μB, by the orders' net moments. Spin–orbit coupling is left out, and the functional describes the f moments of Am badly, so what follows may be far from the truth.", "The chief couplings in meV, each with the first atom's number of such neighbours: Fe–Am +51.6 (6 at 4.00 Å); Fe–Fe −7.6 (12 at 5.66 Å).", "All of one atom's couplings add up to: Fe +218, Am +310 meV.", "In the model this order is stable against every small turn, so no spiral, canting or other order lies lower.", "In a classical Monte Carlo (UppASD) it orders at 700 K, against 1030 K in mean field. The Curie–Weiss temperature is +850 K for these classical spins.", "Magnons, by UppASD's linear spin-wave theory without anisotropy: their band is 325 meV wide, and the stiffness D of ħω = Dq² is 291 meV Å². That is an exchange stiffness A of 7.3 pJ/m.", "With the same couplings, quantum spins that all had one S would have mean-field and Curie–Weiss temperatures (S + 1)/S times as large as these classical ones. But the model's moments differ in size, and if the real spins do too, no such factor holds.", "The remaining notes are on the crystal's structure and ground state.", "A distortion to a lower symmetry strains the crystal by up to 0.7% and shifts atoms by up to 0.04 Å, which is averaged out in the structure that is given."]}, "run_times": {"this_property": ["r²SCAN+U single point, 9 runs (spin-polarised): from 52 s (10 atoms, 5×5×5 k-mesh) to 9.5 min (20 atoms, 108 k-points) on 4 vCPUs (Intel Xeon), summing to 40 min.", "r²SCAN+U single point, 3 runs (20 atoms, 108 k-points, spin-polarised): 3.6 to 7.7 min each on 16 vCPUs (Intel Xeon), summing to 16 min.", "UppASD, classical Heisenberg Monte Carlo temperature scan with the model's ground state and spin waves (2 spins and 12 couplings per cell, supercells of some thousands of spins): 34 s on 16 vCPUs (AMD EPYC).", "Together these used 7.1 vCPU-hours."]}}